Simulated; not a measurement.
{"series": "H atoms through openings in monolayer 1H-WSe₂", "what_changes": "the opening", "about": "These values are gathered from the members' own records, and the series may have further members that aren't given here. A pair of members is compared in the methods that have both. The methods disagree on it if two put it in opposite orders, each by more than any stated margin, and it's otherwise too close to tell if one is within that margin. Signs are counted likewise. A percentage is null where the mean size is within the margin. Agreement between methods doesn't show that they're right.", "quantities": [{"quantity": "the barrier for one neutral atom to pass through, from where it lands on the upper face (0 where it falls into the opening; a low one can hide a deep trap, as it leaves out the energy to get away), in eV", "methods_and_checks": ["Plane-wave PAW DFT in VASP 6.6.1, on a neutral, free-standing sheet. r²SCAN+rVV10 (in TaS₂ and NbS₂, rev-vdW-DF2) relaxed the minima and paths, which the learned potential PET-MAD-S 1.6 proposed, and the other functionals are single points at its structures. Energies are static, with no zero-point terms. This kind missed its only measured barrier: r²SCAN+rVV10 gives 4.2 eV for H through flat graphene, four times the 1.0 eV that one lab infers for it (Sun et al., arXiv:1912.09220), perhaps of another process. H's binding to graphene is within 3% of a value inferred from its lifetime on graphite, and Si's bond in graphene's vacancy within 4% of its imaged length. Six of seven observed sites or moments are right. The exception is H on h-BN, which is seen on B in a thin film, and here rests unbonded. Nothing is checked for the chalcogenides, or for a barrier at a defect. The search can miss a lower path or minimum. Two random cases that were searched again, harder and from another seed, gave the same within 1 meV, which is too few to say how often. The cell's size is still untested for atoms. The other functionals are at the main one's lattice constant, so part of their spread is strain. In graphene and h-BN, RPBE gains about 0.8 eV for each Å by which the sheet's bonds lengthen in all, which can be most of a low barrier, and rev-vdW-DF2 a third of that. "], "members": [{"member": "no defect", "note": "A trap lies on the path, out of which the atom has to climb about 1.4 eV in r²SCAN+rVV10, more than the barrier from above. In r²SCAN+rVV10 the top lies 0.4 eV over the free atom, so a landed atom leaves the sheet more easily than it passes, unless leaving has as high a barrier, which wasn't calculated.", "r²SCAN+rVV10": 0.81, "HSE06+D3(BJ)": 0.76, "rev-vdW-DF2": 0.76, "RPBE+D3(0)": 0.75}, {"member": "one Se vacancy in the upper face", "note": "The highest hop stays outside the sheet, on one face, so the crossing itself is easier than the barrier.", "r²SCAN+rVV10": 2.43, "HSE06+D3(BJ)": 2.53, "rev-vdW-DF2": 2.33, "RPBE+D3(0)": 2.33}, {"member": "two Se vacancies, one in each face and as close as they can be", "note": "In r²SCAN+rVV10 the top lies 2.0 eV under the free atom, so the barrier and any rate are only those of moving between two bound sites, and not of getting free. In r²SCAN+rVV10 the opening holds the atom 2.1 eV more tightly than the perfect sheet's face does, so getting away costs more than passing.", "r²SCAN+rVV10": 0.5, "HSE06+D3(BJ)": 0.51, "rev-vdW-DF2": 0.5, "RPBE+D3(0)": 0.55}], "agreement": {"margin": 0.1, "all methods": {"on_each_member's_sign": {"agree": 3, "disagree": 0}, "on_each_pair's_order": {"agree": 3, "disagree": 0}}, "HSE06+D3(BJ) against r²SCAN+rVV10": {"on_each_member's_sign": {"agree": 3, "disagree": 0}, "on_each_pair's_order": {"agree": 3, "disagree": 0}, "mean_difference": 0.02, "mean_absolute_difference_as_percent_of_the_mean_size": 4.3, "mean_absolute_difference_in_changes_between_members_as_percent_of_their_mean_size": 7.8}, "rev-vdW-DF2 against r²SCAN+rVV10": {"on_each_member's_sign": {"agree": 3, "disagree": 0}, "on_each_pair's_order": {"agree": 3, "disagree": 0}, "mean_difference": -0.05, "mean_absolute_difference_as_percent_of_the_mean_size": 4.0, "mean_absolute_difference_in_changes_between_members_as_percent_of_their_mean_size": 5.2}, "RPBE+D3(0) against r²SCAN+rVV10": {"on_each_member's_sign": {"agree": 3, "disagree": 0}, "on_each_pair's_order": {"agree": 3, "disagree": 0}, "mean_difference": -0.0367, "mean_absolute_difference_as_percent_of_the_mean_size": 5.6, "mean_absolute_difference_in_changes_between_members_as_percent_of_their_mean_size": 7.8}}}, {"quantity": "the atom's binding energy in the deepest minimum that was found at the opening with the sheet's atoms in their places, from the free atom (positive where it binds), in eV", "methods_and_checks": ["Plane-wave PAW DFT in VASP 6.6.1, on a neutral, free-standing sheet. r²SCAN+rVV10 (in TaS₂ and NbS₂, rev-vdW-DF2) relaxed the minima and paths, which the learned potential PET-MAD-S 1.6 proposed, and the other functionals are single points at its structures. Energies are static, with no zero-point terms. This kind missed its only measured barrier: r²SCAN+rVV10 gives 4.2 eV for H through flat graphene, four times the 1.0 eV that one lab infers for it (Sun et al., arXiv:1912.09220), perhaps of another process. H's binding to graphene is within 3% of a value inferred from its lifetime on graphite, and Si's bond in graphene's vacancy within 4% of its imaged length. Six of seven observed sites or moments are right. The exception is H on h-BN, which is seen on B in a thin film, and here rests unbonded. Nothing is checked for the chalcogenides, or for a barrier at a defect. The search can miss a lower path or minimum. Two random cases that were searched again, harder and from another seed, gave the same within 1 meV, which is too few to say how often. The cell's size is still untested for atoms. The other functionals are at the main one's lattice constant, so part of their spread is strain. In graphene and h-BN, RPBE gains about 0.8 eV for each Å by which the sheet's bonds lengthen in all, which can be most of a low barrier, and rev-vdW-DF2 a third of that. "], "members": [{"member": "no defect", "r²SCAN+rVV10": 0.92, "HSE06+D3(BJ)": 0.91, "rev-vdW-DF2": 1.03, "RPBE+D3(0)": 0.88}, {"member": "one Se vacancy in the upper face", "r²SCAN+rVV10": 2.6, "HSE06+D3(BJ)": 2.69, "rev-vdW-DF2": 2.58, "RPBE+D3(0)": 2.46}, {"member": "two Se vacancies, one in each face and as close as they can be", "r²SCAN+rVV10": 2.53, "HSE06+D3(BJ)": 2.6, "rev-vdW-DF2": 2.51, "RPBE+D3(0)": 2.35}], "agreement": {"margin": 0.1, "all methods": {"on_each_member's_sign": {"agree": 3, "disagree": 0}, "on_each_pair's_order": {"agree": 2, "disagree": 0, "too_close_to_tell": 1}}, "HSE06+D3(BJ) against r²SCAN+rVV10": {"on_each_member's_sign": {"agree": 3, "disagree": 0}, "on_each_pair's_order": {"agree": 2, "disagree": 0, "too_close_to_tell": 1}, "mean_difference": 0.05, "mean_absolute_difference_as_percent_of_the_mean_size": 2.8, "mean_absolute_difference_in_changes_between_members_as_percent_of_their_mean_size": 6.0}, "rev-vdW-DF2 against r²SCAN+rVV10": {"on_each_member's_sign": {"agree": 3, "disagree": 0}, "on_each_pair's_order": {"agree": 2, "disagree": 0, "too_close_to_tell": 1}, "mean_difference": 0.0233, "mean_absolute_difference_as_percent_of_the_mean_size": 2.5, "mean_absolute_difference_in_changes_between_members_as_percent_of_their_mean_size": 7.7}, "RPBE+D3(0) against r²SCAN+rVV10": {"on_each_member's_sign": {"agree": 3, "disagree": 0}, "on_each_pair's_order": {"agree": 2, "disagree": 0, "too_close_to_tell": 1}, "mean_difference": -0.12, "mean_absolute_difference_as_percent_of_the_mean_size": 6.0, "mean_absolute_difference_in_changes_between_members_as_percent_of_their_mean_size": 8.3}}}]}